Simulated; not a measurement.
{"formula": "Fe2Al4Si5O18", "space_group": "Cccm", "property": "relaxed structure and formation energy", "method": {"name": "r²SCAN+U (U = 2.5 eV on Fe)", "program": "dft", "known_error": "On oxides and halides with a U in our tests, it missed measured formation enthalpies by 0.03 eV per atom and volumes by 1% on average. Its competing phases and elements may have used one too. Put on one zero, their energies agreed within 0.13 meV per atom in nine of ten, but about one magnetic run in fifty ended in another state."}, "notes": ["The hull is built from a list of measured and predicted phases of these elements, in the same method. Most of those were relaxed by a learned potential and then loosely by DFT, which in a few left the potential's cell as it was.", "The energies of the metals with a U, and of O₂, F₂ and Cl₂, each have a shift that is fitted to measured formation enthalpies.", "A label such as Al1 counts that element's sites, in the structure's order.", "Our list of phases has no other structure of this formula, so none was compared.", "In our tests on oxides, the gap in r²SCAN with a U missed measured ones by 0.5 eV on average, and was about as often too wide as too narrow.", "r²SCAN+U can choose the wrong magnetic order, or give one to a crystal that really has none."], "caution": "Some of these results are doubtful; see the notes after them.", "structure": {"cell": {"a": 9.861, "b": 17.274, "c": 9.303}, "sites": [["Fe", "8h", 0, 0.1632, 0.25], ["Al", "8k", 0.25, 0.25, 0.2497], ["Al", "8l", 0.193, 0.0498, 0], ["Si", "4a", 0, 0, 0.25], ["Si", "8l", 0.0793, 0.3097, 0], ["Si", "8l", 0.2334, 0.6346, 0], ["O", "8l", 0.0759, 0.6618, 0], ["O", "8l", 0.1867, 0.3784, 0], ["O", "8l", 0.2488, 0.5435, 0], ["O", "16m", 0.0851, 0.061, 0.1516], ["O", "16m", 0.1041, 0.2553, 0.1421], ["O", "16m", 0.1964, 0.1731, 0.3575]], "relaxed_in": "r²SCAN+U (U = 2.5 eV on Fe)", "before_relaxation": {"source": "a measured one from the Crystallography Open Database", "space_group": "Cccm", "cell": {"a": 9.824, "b": 17.231, "c": 9.289}, "sites": [["Fe", "8h", 0, 0.1632, 0.25], ["Al", "8k", 0.25, 0.25, 0.2503], ["Al", "8l", 0.1934, 0.0488, 0], ["Si", "4a", 0, 0, 0.25], ["Si", "8l", 0.0781, 0.3096, 0], ["Si", "8l", 0.235, 0.6345, 0], ["O", "8l", 0.0739, 0.6621, 0], ["O", "8l", 0.1865, 0.3779, 0], ["O", "8l", 0.2476, 0.5423, 0], ["O", "16m", 0.0866, 0.0611, 0.1518], ["O", "16m", 0.105, 0.2557, 0.1403], ["O", "16m", 0.1944, 0.1734, 0.3566]]}}, "values": {"formation_energy_eV_per_atom": -2.992, "energy_above_hull_meV_per_atom": 6, "band_gap_eV": 3.45, "gap_is_direct": true, "least_direct_gap_eV": 3.45, "density_g_per_cm3": 2.72, "volume_Å3_per_atom": 13.66, "magnetic_order": "antiferromagnetic", "kind_of_order_is_decided_in_this_method": false, "net_moment_μB_per_formula_unit": 0.0, "dimensions_of_bonding": 3, "is_polar": false, "nearest_neighbours_Å": {"Si–O": 1.58, "Al–O": 1.71, "Fe–O": 2.14}, "neighbours": {"Fe": "6 O (2 at 2.14, 2 at 2.16 and 2 at 2.19 Å) [FeO₆ octahedron, angles 70 to 103°]", "Al1 and Al2": "4 O at 1.71 to 1.78 Å [AlO₄ tetrahedron, angles 97 to 122°]", "Si1, Si2 and Si3": "4 O at 1.58 to 1.64 Å [SiO₄ tetrahedron, angles 99 to 118°]", "O1": "2 Si at 1.61 and 1.62 Å (179° apart)", "O2 and O3": "1 Si at 1.58 to 1.59 Å and 1 Al at 1.71 to 1.72 Å (Si–O–Al 166 to 178°)", "O4, O5 and O6": "1 Si at 1.63 to 1.64 Å, 1 Al at 1.75 to 1.78 Å (Si–O–Al 128 to 133°) and 1 Fe at 2.14 to 2.19 Å"}, "shortest_distances_of_other_pairs_Å": {"Fe–Si": 2.82, "Fe–Al": 2.89, "Al–Si": 3.05, "Si–Si": 3.23}, "lowest_mixture_of_other_formulas": [{"formula": "Fe3Al2Si3O12", "space_group": "Ia-3d", "share_of_atoms": 0.46, "formation_energy_eV_per_atom": -2.712, "structure_is_from": "the Materials Project"}, {"formula": "Al2SiO5", "space_group": "P-1", "share_of_atoms": 0.368, "formation_energy_eV_per_atom": -3.299, "structure_is_from": "the Materials Project"}, {"formula": "SiO2", "space_group": "P3_221", "share_of_atoms": 0.172, "formation_energy_eV_per_atom": -3.12, "structure_is_from": "the Materials Project"}], "energy_above_that_mixture_meV_per_atom": 6}, "measured": ["Measured at 298 K: a = 9.824 Å, b = 17.231 Å and c = 9.289 Å (Haefeker et al., Mineralogy and Petrology, 2013; COD 1548717). The relaxed volume is 0.8% larger. In the measured cell, the relaxed fractional coordinates put every atom within 0.03 Å of its measured place.", "Measured: density 2.77 g/cm³ (sekaninaite, orthorhombic).", "Measured: formation enthalpy -2019.7 kcal/mol (ferrocordierite).", "Measured: formation enthalpy -8471 kJ/mol (ferrocordierite, 298 K).", "Measured: volume 13.56 Å³/atom (298 K, diffraction)."], "notes_on_the_results": {"notes": ["A learned potential took the relaxation's first steps, and DFT finished it. Its relaxation looked for no distortion of lower symmetry, except any that an order of spins or orbitals brings. A separate calculation of its harmonic phonons, in the same method, gave an imaginary mode. That may mean that the crystal would distort at 0 K, but in a metal or a magnet it can also be only an error of that calculation. These values are for the structure as given.", "The lowest orders that were compared lie within 1 meV per magnetic atom of each other, so in this method the crystal would order only below about 10 K, if at all, unless other pairs of spins couple more strongly.", "Through its 6 O, Fe shares edges with 2 Al and 1 Si, and corners with 2 Al and 4 Si. Through its 4 O, Al1 shares edges with 2 Fe, and corners with 4 Si. Through its 4 O, Al2 shares corners with 2 Fe and 4 Si. Through its 4 O, Si1 shares edges with 2 Fe, and corners with 4 Al. Through their 4 O, Si2 and Si3 each share corners with 2 Fe, 3 Al and 1 Si (Si–O–Si 179°).", "The formation energy is relative to Fe's fitted energy, fcc Al, diamond Si and O₂'s fitted energy.", "The relaxed crystal is itself among the listed phases, one from the Materials Project, and the Materials Project or the COD lists a sample in its space group.", "The magnetic order is undecided, since the lowest states are too close to rank with confidence.", "The gap depends on the order: in r²SCAN+U and on the same k-points, another state, with a net moment of 4.0 μB per formula unit, has a gap that is 0.16 eV narrower.", "Occupations of the d shells' natural orbitals, out of 1 for each spin, with U = 2.5 eV on Fe: Fe, majority 1.00 × 5 and minority 0.99, 0.10, 0.09, 0.02 × 2.", "The electrons with a U may settle in several states, and this is the lowest that a search found in this cell.", "The band gap is direct, at Γ. The valence bands are as high at the zone-boundary point k = (0, 1, 0), to within 0.01 eV. Here k is in the reciprocal axes of the conventional cell."]}, "run_times": {"relaxation_and_ground_state": ["The learned potential PET-OMat, first guess at the structure, which DFT may not use (58 atoms): 12 s on 4 vCPUs (Intel Xeon).", "r²SCAN+U single point, 32 runs: from 9 s (58 atoms, 16 k-points, light settings) to 99 s (58 atoms, 72 k-points, spin-polarised) on 16 vCPUs, summing to 22 min.", "r²SCAN+U search for the lowest filling of the orbitals, with its SCF unconverged (58 atoms, 6 k-points, spin-polarised, light settings): 5.2 min on 4 vCPUs (AMD EPYC).", "r²SCAN+U relaxation (58 atoms, 16 k-points, spin-polarised, 6 steps): 51 s on 16 vCPUs (AMD EPYC).", "r²SCAN+U search for the lowest filling of the orbitals (58 atoms, 6 k-points, spin-polarised, light settings): 22 s on 16 vCPUs (AMD EPYC).", "r²SCAN+U single point with band energies, 2 runs (58 atoms, 72 k-points, spin-polarised): 61 s (bands at 10 k-points) and 80 s (bands at 51 k-points) on 16 vCPUs (AMD EPYC).", "Together these used 7.3 vCPU-hours."]}}